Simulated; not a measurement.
{"formula": "Cr3N2", "space_group": "C2/m", "property": "altermagnetism and spin splitting", "method": {"name": "r²SCAN", "program": "dft", "known_error": "Its classing of a given order agreed with a second analysis for all 137 antiferromagnets in our tests, so it is as sure as the calculated order and structure."}, "notes": ["The remaining notes are on the crystal's structure and ground state.", "r²SCAN can give a metal moments that are too large, or that the real one lacks, and can choose the wrong order.", "r²SCAN puts the magnetic metals Cr, Fe and Co too low in energy beside many of their compounds, so this crystal's energy above the hull may be too high."], "values": {"is_altermagnet": false, "largest_spin_moment_within_a_sphere_μB": 2.49}, "structure": {"cell": {"a": 13.647, "b": 2.843, "c": 7.723, "beta": 104.27}, "sites": [["Cr", "2a", 0, 0, 0], ["Cr", "4i", 0.0444, 0, 0.6663], ["Cr", "4i", 0.3046, 0, 0.3922], ["Cr", "4i", 0.3295, 0, 0.065], ["Cr", "4i", 0.367, 0, 0.7256], ["N", "4i", 0.1104, 0, 0.4662], ["N", "4i", 0.1991, 0, 0.1481], ["N", "4i", 0.4793, 0, 0.1705]], "relaxed_in": "r²SCAN", "starting_structure": "a calculated one from the Alexandria database"}, "ground_state": {"method": "r²SCAN", "program": "dft", "energy_above_hull_meV_per_atom": 265, "magnetic_order": "antiferromagnetic"}, "notes_on_the_results": {"notes": ["In the calculated order, spins are opposed in all of the Cr3–Cr5 pairs at 2.50 Å and in all of the Cr2–Cr2 pairs at 2.56 Å. An element's sites are numbered as they come in the structure. The real crystal's pattern can be another.", "It isn't an altermagnet, since a translation takes one spin's atoms to the other's, which makes the two spins' bands the same at every k-point. None of the orders that were searched is one.", "The remaining notes are on the crystal's structure and ground state.", "Another structure of this formula, one from the Materials Project in space group I4/mmm, lies 182 meV per atom below the crystal."]}}